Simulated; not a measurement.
{"formula": "Hf4Fe5Al", "space_group": "P4/mmm", "property": "plasma frequency and Fermi velocity", "method": {"name": "r²SCAN", "program": "The DFT code and BoltzTraP2 26.3.1", "known_error": "In our tests on 28 metals, its plasma frequencies missed the measured ones by 13% in the median and were mostly too high, most of all in the magnets Fe and FeSn, at 1.7 and 2.6 times the measured."}, "notes": ["BoltzTraP2 interpolated the bands from 840 irreducible k-points. The sums over the Fermi surface are at 300 K, without spin–orbit coupling. The plasma frequency is Drude's, unscreened. All electrons are taken to have one mean free path λ, which isn't calculated. Correlations that make electrons heavier are left out.", "These are the figures of the magnetic order that is given, and can change much with that order.", "The remaining notes are on the crystal's structure and ground state.", "r²SCAN puts the magnetic metals Cr, Fe and Co too low in energy beside many of their compounds, so one that has been made can seem unstable, most of all where that element is among its competing phases.", "r²SCAN can give a metal moments that are too large, or that the real one lacks, and can choose the wrong order."], "values": {"plasma_frequency_eV": 3.11, "rms_fermi_velocity_1e5_m_per_s": 4.44, "resistivity_times_mean_free_path_1e-16_ohm_m2": 24.4, "lowest_plasma_frequency_eV": 1.25, "highest_plasma_frequency_eV": 3.71, "resistivity_times_mean_free_path_along_best_axis_1e-16_ohm_m2": 17.6, "resistivity_times_mean_free_path_along_worst_axis_1e-16_ohm_m2": 107, "spin_polarisation_of_current_percent": 11}, "structure": {"cell": {"a": 3.161, "c": 15.046}, "sites": [["Hf", "2g", 0, 0, 0.103], ["Hf", "2g", 0, 0, 0.309], ["Fe", "1c", 0.5, 0.5, 0], ["Fe", "2h", 0.5, 0.5, 0.2075], ["Fe", "2h", 0.5, 0.5, 0.4202], ["Al", "1b", 0, 0, 0.5]], "relaxed_in": "r²SCAN", "starting_structure": "a calculated one from the Alexandria database"}, "ground_state": {"method": "r²SCAN", "program": "dft", "energy_above_hull_meV_per_atom": 153, "magnetic_order": "ferrimagnetic"}, "notes_on_the_results": {"notes": ["The plasma frequency is 3.71 eV in the ab plane and 1.25 along c, with a root mean square of 3.11.", "The resistivity times λ is 17.6 × 10⁻¹⁶ Ω m² in the ab plane and 107 along c, with a harmonic mean of 24.4.", "The mean plasma frequency is 2.31 eV for the majority spin and 2.08 eV for the minority spin, which add in squares. In these sums the two spins have 0.11 and 0.17 states per eV and atom, with root-mean-square velocities of 5.29 and 3.80 × 10⁵ m/s. With one relaxation time, the current's spin polarisation is 11%, in favour of the majority spin."]}, "run_times": {"this_property": ["r²SCAN single point with band energies, 8 runs (10 atoms, 576 k-points, spin-polarised): from 31 s (bands at 63 k-points) to 71 s (bands at 320 k-points) on 16 vCPUs (Intel Xeon), summing to 6.7 min.", "BoltzTraP2, band interpolation and Boltzmann transport, 4 runs (10 atoms): from 4 s (18 bands, 144 irreducible k-points) to 10 s (19 bands, 840 irreducible k-points) on 4 vCPUs (AMD EPYC), summing to 25 s.", "Together these used 1.8 vCPU-hours."]}}